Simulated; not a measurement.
{"formula": "Cs2CaIBr3", "space_group": "Immm", "property": "electric field gradients and quadrupole couplings", "method": {"name": "r²SCAN+rVV10", "program": "dft", "known_error": "In our tests on 74 crystals, 83 quadrupole couplings of various elements lay typically 10% from the measured ones, and within 25% four times in five, though small ones can be far off."}, "notes": ["The gradients are for atoms at rest. Vzz is the tensor's principal value of largest size. A coupling is the size of eQVzz/h, for the isotope's tabulated quadrupole moment Q (Stone, IAEA, INDC(NDS)-0833, 2021). A site's number counts its element's sites in the structure's order.", "Spin–orbit coupling is left out, which can move the gradients at and beside I. In our tests it moved some heavy elements' by next to nothing, and Bi's in Bi₂Se₃ by over half.", "The remaining notes are on the crystal's structure and ground state.", "The gap of a halide in r²SCAN+rVV10 is typically 25 to 35% too narrow, by our tests.", "With spin–orbit coupling a gap in r²SCAN+rVV10 is usually too narrow, so it needn't be nearer the real one than the gap without."], "values": {"sites": {"Cs": {"Vzz_1e21_V_per_m2": -3.42, "asymmetry": 0.21, "isotope": "133Cs", "quadrupole_coupling_size_MHz": 0.284, "highest_NQR_line_MHz": 0.061}, "Ca": {"Vzz_1e21_V_per_m2": 1.01, "asymmetry": 0.69, "isotope": "43Ca", "quadrupole_coupling_size_MHz": 0.994, "highest_NQR_line_MHz": 0.202}, "I": {"Vzz_1e21_V_per_m2": 9.49, "asymmetry": 0.28, "isotope": "127I", "quadrupole_coupling_size_MHz": 158, "highest_NQR_line_MHz": 46.7}, "Br1": {"Vzz_1e21_V_per_m2": 7.18, "asymmetry": 0.52, "Vzz_axis": "along a (towards a neighbouring Ca)", "isotope": "79Br", "quadrupole_coupling_size_MHz": 53.6, "highest_NQR_line_MHz": 28.0}, "Br2": {"Vzz_1e21_V_per_m2": 3.52, "asymmetry": 0.39, "Vzz_axis": "along c (towards a neighbouring Ca)", "isotope": "79Br", "quadrupole_coupling_size_MHz": 26.3, "highest_NQR_line_MHz": 13.5}}}, "structure": {"cell": {"a": 5.645, "b": 6.011, "c": 18.017}, "sites": [["Cs", "4i", 0, 0, 0.355], ["Ca", "2a", 0, 0, 0], ["I", "2d", 0.5, 0, 0.5], ["Br", "2b", 0, 0.5, 0.5], ["Br", "4i", 0, 0, 0.1595]], "relaxed_in": "r²SCAN+rVV10", "starting_structure": "a calculated one from the Alexandria database"}, "ground_state": {"method": "r²SCAN+rVV10", "program": "dft", "energy_above_hull_meV_per_atom": 63, "magnetic_order": "none"}, "notes_on_the_results": {"notes": ["By Löwdin's projections, Br1's p orbital along the axis of Vzz holds 1.79 electrons, and the two across it 1.85 each on average; Br2's p orbital along the axis of Vzz holds 1.81 electrons, and the two across it 1.86 each on average. These counts move charge from anions to cations, so they compare only between sites with like neighbours, and to about 0.03 electron. In our tests an imbalance of under 0.2 electron followed the gradient poorly."]}, "run_times": {"this_property": ["r²SCAN+rVV10 single point with electric field gradients (7 atoms, 144 k-points): 27 s on 4 vCPUs (Intel Xeon).", "r²SCAN+rVV10 single point (7 atoms, 144 k-points): 33 s on 4 vCPUs (Intel Xeon).", "Together these used 4.0 vCPU-minutes."]}}